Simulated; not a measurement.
{"formula": "RbHfF5", "space_group": "Cmce", "property": "spin–orbit splittings at the band edges", "method": {"name": "r²SCAN with spin–orbit coupling", "program": "dft", "known_error": "In our tests on 11 semiconductors with no atom heavier than tellurium, r²SCAN's split-off energies were typically 5% under the measured ones (in Carrier and Wei, arXiv:cond-mat/0403409), while its gaps are usually too narrow, and its spin splittings have had only one test against measurement (Sakano et al., arXiv:1205.3005)."}, "notes": ["The bands, and so the gap, were made self-consistent with spin–orbit coupling, with no atom moved.", "The crystal has an inversion, which with time reversal keeps every level twofold, so no band's spins are split.", "Coordinates of k are in the reciprocal axes of the conventional cell.", "The remaining notes are on the crystal's structure and ground state.", "The gap of a halide in r²SCAN is typically 25 to 35% too narrow, by our tests."], "values": {"r²SCAN_gap_without_the_coupling_eV": 7.53, "r²SCAN_gap_with_the_coupling_eV": 7.5, "valence_top_at": "near k = (0, 0.67, 0)", "conduction_bottom_at": "zone-boundary point k = (1, 0, 0)", "valence_spin_splitting_meV": 0, "valence_spin_splitting_coefficient_α_eV_Å": 0, "conduction_spin_splitting_meV": 0, "conduction_spin_splitting_coefficient_α_eV_Å": 0}, "structure": {"cell": {"a": 13.326, "b": 7.921, "c": 7.917}, "sites": [["Rb", "8d", 0.2033, 0, 0], ["Hf", "8f", 0, 0.1621, 0.3385], ["F", "8d", 0.4121, 0, 0], ["F", "8f", 0, 0.063, 0.7907], ["F", "8f", 0, 0.2096, 0.0643], ["F", "16g", 0.1443, 0.2142, 0.2895]], "relaxed_in": "r²SCAN", "starting_structure": "a measured one from the Crystallography Open Database"}, "ground_state": {"method": "r²SCAN", "program": "dft", "energy_above_hull_meV_per_atom": 0, "magnetic_order": "none"}, "notes_on_the_results": {"notes": ["Without the coupling, neither edge is a threefold level that lies clear of the other bands, so no split-off energy is given.", "The remaining notes are on the crystal's structure and ground state.", "The crystal's relaxation began in space group P2_1/c with 28 atoms in the primitive cell, and ended within 0.03 Å of the higher symmetry of space group Cmce."]}, "run_times": {"this_property": ["r²SCAN+SOC single point with band energies (28 atoms, 3×3×3 k-mesh, with a search for the band edges over many further k-points): 26 s on 16 vCPUs (AMD EPYC)."]}}